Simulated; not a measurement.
{"title": "On Ir(111) with an adatom, one Ir atom takes 3 hfac", "sort": "ligands on a metal's adatom", "process": "A model of a step in thermal atomic layer etching. Materials and reagents are varied systematically, so this pair needn't be a known or workable etch.", "surface": "Ir(111) with an adatom. The reacting atom is the added Ir. It starts with 3 Ir as neighbours.", "notation": "Each energy is that of its equation's right side less the left, so it's negative where energy is released. What isn't in square brackets is a gas. hfac is hexafluoroacetylacetonate.", "series": [{"series": "On metals with an adatom, a metal atom takes 3 hfac", "what_changes": "the surface", "here": "Ir(111) with an adatom"}, {"series": "On a face-centred cubic metal's (111) face with an adatom, a metal atom takes 3 hfac", "what_changes": "the metal", "here": "Ir"}, {"series": "On Ir(111) with an adatom, one Ir atom takes 3 of an anionic ligand", "what_changes": "the ligand", "here": "hfac"}, {"series": "On Ir(111) with an adatom, one Ir atom takes one hfac after another", "what_changes": "their number", "here": 3}], "method": {"slab": "The slab was cut from the crystal at r²SCAN+rVV10's lattice, with 3 atomic layers, of which the lowest is held at the bulk's places. One further atom sits where the crystal would go on. For this record DFT relaxed all but the 25 held atoms of the slab's 76 (Ir₇₆), in a periodic cell of 13.55 by 13.55 Å at 60° (1.59 nm²) that is 25 Å high.", "dft": "Plane-wave PAW DFT in our DFT code, with a cutoff of 570 eV (around which the plane waves fade out), a 3×3 mesh of k-points centred on Γ, Gaussian smearing of 0.1 eV and a dipole correction. Each gas is one molecule in a box, at the same cutoff. Structures were converged on r²SCAN+rVV10's own forces, to 0.03 eV/Å unless a doubt says otherwise, by our optimiser, in which a learned potential only chooses the next point. Each energy is then a single point with a search for lower electronic states, magnetic ones included. The values in rev-vdW-DF2 and RPBE are such single points on r²SCAN+rVV10's structures, and not those methods' own minima or saddles. RPBE has no dispersion term, so can put a state that dispersion binds, as it does a large adsorbed molecule, far too high.", "search": "Each changed surface was searched with the potential PET-MAD-S 1.6, learned from r²SCAN without spin, with D3(BJ) added, in 144 to 240 relaxations from random starts, short hot dynamics and ligands placed anew. The lowest forms were then annealed and ranked again by a second learned potential, for further starts. Only forms in which every ligand is whole and bonded to the reacting atom, and no other metal atom has moved by over 1.6 Å, were counted. Each ligand also had to be no more than 0.3 Å further from the adatom than from the terrace. More starts were then made from these states' forms and their relatives' (with other ligands, or more or fewer, on this slab or a like one), and most were first relaxed and ranked with a second learned potential. Such a start led DFT to the given form of [the surface with 3 hfac on its Ir atom]. This record's counts and times leave out that ranking, and the starts that weren't kept. Molecules' shapes and spins were searched with the learned potential OrbMol-v2. DFT relaxed the lowest one or few of each, and its own lowest is given. A lower form may exist.", "crystal": "The bulk crystal is Ir in the space group Fm-3m, relaxed in r²SCAN+rVV10, with a 21×21×21 mesh of k-points."}, "known_errors": ["This sort of step hasn't been checked against measurements on surfaces.", "A search with twice the effort and another seed led DFT to a form of one of the changed surfaces over 0.1 eV lower in 11 of 46 repeated cases (by up to 1.33 eV). Those repeats were made without any deeper search. On halides, slabs with 1.5 to 2.1 times the atoms changed 12 cases' energies by 0.076 eV on average (2.1% of their mean size), and by at most 0.22. VASP, on the same structures and where it found the same total moments, changed 26 cases' energies by 0.035 eV on average (1.3% of their mean size), and by at most 0.18. A finer k-mesh changed 24 cases' energies by 0.007 eV on average (0.2% of their mean size), and by at most 0.08.", "Molecules and crystals passed our check of the changes between like cases, against measured or tabulated enthalpies, which include the vibrations that these energies lack. r²SCAN+rVV10's mean errors, with their shares of the enthalpies' mean size, were 0.17 eV (5%) for 19 sublimations of halides, 0.10 eV (9%) for 13 gaseous dimers and adducts, 0.31 eV (33%) for 9 gas reactions that each exchange two to four F for Cl (half of it from InF₃ alone) and 0.33 eV (35%) for 4 reactions that form gaseous acetylacetonates. In the first two groups its values mostly lie above the enthalpies. On r²SCAN+rVV10's structures the four shares were 4, 8, 50 and 52% in HSE06-D3(BJ); 11, 10, 39 and 46% in rev-vdW-DF2; 43, 42, 41 and 53% in RPBE; 4, 5, 35 and 24% in ωB97M-V.", "Energies are electronic ones, extrapolated to no smearing, with no zero-point, thermal or entropy terms and no spin–orbit coupling. They hold for this slab and coverage, and the slab's size wasn't varied for this case.", "These are differences between minima. No barrier was calculated, nor any decomposition of the ligands, and each gas is the one written molecule, though some would condense or form larger ones."], "doubts": ["Some of these results are doubtful; see the notes after them."], "values": [{"quantity": "energy to take up the last ligand from its acid", "definition": "[the surface with 2 hfac on its Ir atom] + Hhfac → [the surface with 3 hfac on its Ir atom] + 0.5 H₂", "eV": {"r²SCAN+rVV10": -0.87, "rev-vdW-DF2": -0.37}}, {"quantity": "energy for the atom to leave with its ligands", "definition": "[the surface with 3 hfac on its Ir atom] → [the surface without its Ir atom] + Ir(hfac)₃", "eV": {"r²SCAN+rVV10": 3.9, "rev-vdW-DF2": 2.58, "RPBE": -2.44}, "agreement": "The 2 methods with dispersion agree on the sign, and span 1.32 eV, or 34% of r²SCAN+rVV10's value. RPBE, without dispersion, has the opposite sign to r²SCAN+rVV10."}, {"quantity": "energy of the whole removal from this site", "definition": "[the starting surface] + 3 Hhfac → [the surface without its Ir atom] + Ir(hfac)₃ + 1.5 H₂", "eV": {"r²SCAN+rVV10": -1.28, "rev-vdW-DF2": -0.98, "RPBE": -0.2}, "agreement": "The 2 methods with dispersion agree on the sign, and span 0.30 eV, or 23% of r²SCAN+rVV10's value. RPBE, without dispersion, has the same sign as r²SCAN+rVV10."}, {"quantity": "energy of the whole removal from the bulk crystal", "definition": "[one Ir atom's share of the bulk crystal] + 3 Hhfac → Ir(hfac)₃ + 1.5 H₂", "eV": {"r²SCAN+rVV10": 0.86, "rev-vdW-DF2": 1.0, "RPBE": 1.59}, "agreement": "The 2 methods with dispersion agree on the sign, and span 0.14 eV, or 16% of r²SCAN+rVV10's value. RPBE, without dispersion, has the same sign as r²SCAN+rVV10."}], "notes": ["In rev-vdW-DF2 the atoms' moments differ much from r²SCAN+rVV10's in the starting surface.", "In RPBE the atoms' moments differ much from r²SCAN+rVV10's in the starting surface."], "states": {"about": "All of these are r²SCAN+rVV10's, unless a key names another method. An atom's number is its place in the cell, and a bonded neighbour is any atom within about 1.3 times the sum of the covalent radii. Atoms' moments are Hirshfeld's. Where a molecule has no bound empty level, its LUMO is a state of its box. A d band's centre is taken from 10 eV below the Fermi level to 5 eV above. The dipole is the whole cell's, and is positive where its positive end is on top. Numbers differ from state to state. Positions are those of the reacting atom, its ligands and their bonded neighbours, or of the atoms around a vacancy, with the vacuum along +z.", "each": [{"state": "the starting surface", "formula": "Ir₇₆", "bonded_neighbours_Å": {"Ir76": "Ir64 2.47, Ir63 2.47, Ir68 2.47"}, "bonds_that_tie_it_to_the_surface_Å": {"Ir76": [2.47, 2.47, 2.47]}, "bader_charges_e": {"Ir76": -0.07}, "moments_muB": {"cell": 1.5, "Ir76": 0.87}, "work_function_eV": 5.13, "d_band_centres_from_the_fermi_level_eV": {"Ir76": -1.83}, "dipole_e_Å": 0.3, "positions_Å": "Ir63 8.08 4.66 10.39; Ir64 10.90 4.66 10.39; Ir68 9.49 7.10 10.39; Ir76 9.49 5.48 12.26"}, {"state": "the surface with 2 hfac on its Ir atom", "formula": "Ir₇₆C₁₀H₂O₄F₁₂", "other_starts_relaxed_by_dft_lie_higher_by_eV": [0.16, 0.27, 0.36], "bonded_neighbours_Å": {"Ir76": "O91 1.96, O77 1.96, O103 2.12, O89 2.12, Ir64 2.58"}, "bonds_that_tie_it_to_the_surface_Å": {"Ir76": [2.58]}, "ligands'_bonds_to_metal_atoms_Å": ["hfac: O77–Ir76 1.96, C83–Ir65 2.20, C84–Ir70 2.19, O89–Ir69 2.05, O89–Ir76 2.12", "hfac: O91–Ir76 1.96, C97–Ir63 2.20, C98–Ir67 2.19, O103–Ir68 2.05, O103–Ir76 2.12"], "rise_from_its_starting_place_Å": 0.55, "bader_charges_e": {"Ir76": 1.08, "O77": -1.1, "O89": -1.0, "O91": -1.1, "O103": -1.0, "sum over the ligands": -2.21}, "work_function_eV": 5.56, "d_band_centres_from_the_fermi_level_eV": {"Ir76": -1.59}, "dipole_e_Å": -0.07}, {"state": "the surface with 3 hfac on its Ir atom", "formula": "Ir₇₆C₁₅H₃O₆F₁₈", "other_starts_relaxed_by_dft_lie_higher_by_eV": [0.08, 0.08, 0.09, 0.46], "bonded_neighbours_Å": {"Ir76": "O89 2.03, O103 2.04, O77 2.05, O91 2.05, O117 2.10, Ir59 2.73, Ir60 2.76"}, "bonds_that_tie_it_to_the_surface_Å": {"Ir76": [2.73, 2.76]}, "ligands'_bonds_to_metal_atoms_Å": ["hfac: O77–Ir76 2.05, O89–Ir76 2.03", "hfac: O91–Ir64 2.16, O91–Ir76 2.05, C92–Ir65 2.15, C97–Ir65 2.15, C98–Ir56 2.16, O103–Ir60 2.09, O103–Ir76 2.04", "hfac: O105–Ir63 2.07, C106–Ir62 2.12, C111–Ir58 2.23, O117–Ir76 2.10"], "rise_from_its_starting_place_Å": 0.45, "bader_charges_e": {"Ir76": 1.28, "O77": -1.09, "O89": -1.11, "O91": -1.02, "O103": -1.0, "O105": -0.97, "O117": -1.14, "sum over the ligands": -2.94}, "work_function_eV": 5.41, "d_band_centres_from_the_fermi_level_eV": {"Ir76": -2.05}, "dipole_e_Å": 0.09, "positions_Å": "Ir56 14.88 2.36 10.43; Ir58 6.78 2.36 10.45; Ir59 9.52 2.33 10.33; Ir60 12.20 2.24 10.31; Ir62 5.41 4.70 10.38; Ir63 8.15 4.77 10.31; Ir64 10.85 4.73 10.34; Ir65 13.56 4.79 10.53; Ir76 10.85 2.51 12.71; O77 11.29 2.84 14.68; C78 11.52 1.89 15.48; C79 11.90 2.35 16.89; F80 12.72 1.47 17.48; F81 12.50 3.53 16.87; F82 10.79 2.45 17.64; C83 11.42 0.52 15.24; C84 10.97 -0.05 14.06; C85 10.93 -1.59 13.99; F86 12.00 -2.04 13.31; F87 9.83 -2.01 13.36; F88 10.95 -2.15 15.20; O89 10.58 0.51 12.98; H90 11.68 -0.14 16.05; O91 11.34 4.48 12.42; C92 12.68 4.85 12.49; C93 12.76 6.10 13.38; F94 13.98 6.65 13.40; F95 11.89 7.06 13.00; F96 12.44 5.76 14.64; C97 13.87 4.04 12.52; C98 14.00 2.57 12.39; C99 14.80 1.94 13.53; F100 16.05 2.42 13.57; F101 14.23 2.22 14.73; F102 14.85 0.61 13.42; O103 12.75 1.90 12.30; H104 14.72 4.51 13.00; O105 7.42 5.37 12.15; C106 6.27 4.61 12.31; C107 5.44 5.20 13.44; F108 4.26 4.58 13.57; F109 5.20 6.51 13.28; F110 6.09 5.06 14.62; C111 6.53 3.14 12.52; C112 7.75 2.59 13.06; C113 7.60 1.24 13.82; F114 8.43 1.26 14.88; F115 6.36 1.06 14.27; F116 7.91 0.14 13.10; O117 8.88 3.16 13.07; H118 5.65 2.63 12.91"}, {"state": "Hhfac", "formula": "C₅H₂O₂F₆", "bonded_neighbours_Å": {"H1": "O14 1.01"}, "bader_charges_e": {"H1": 0.65, "O14": -1.16}}, {"state": "H₂", "formula": "H₂", "bonded_neighbours_Å": {"H1": "H2 0.74"}, "bader_charges_e": {"H1": 0.0, "H2": 0.0}}, {"state": "the surface without its Ir atom", "formula": "Ir₇₅", "work_function_eV": 5.44, "dipole_e_Å": 0.0}, {"state": "Ir(hfac)₃", "formula": "IrC₁₅H₃O₆F₁₈", "bonded_neighbours_Å": {"Ir1": "O2 2.00, O42 2.00, O14 2.00, O16 2.00, O28 2.00, O30 2.00"}, "bader_charges_e": {"Ir1": 1.71, "O2": -1.1, "O14": -1.1, "O16": -1.1, "O28": -1.1, "O30": -1.1, "O42": -1.1}, "homo_lumo_gap_eV": {"r²SCAN+rVV10": 2.58}, "positions_Å": "Ir1 11.26 10.99 11.72; O2 10.53 11.30 9.89; C3 11.28 11.24 8.87; C4 10.49 11.47 7.57; F5 9.55 10.53 7.44; F6 9.89 12.67 7.61; F7 11.28 11.44 6.49; C8 12.65 11.00 8.80; C9 13.46 10.75 9.91; C10 14.96 10.51 9.70; F11 15.66 11.44 10.36; F12 15.31 9.31 10.17; F13 15.31 10.57 8.41; O14 13.14 10.69 11.13; H15 13.11 11.00 7.83; O16 9.43 11.39 12.42; C17 8.58 10.46 12.57; C18 7.26 11.00 13.15; F19 7.48 11.55 14.35; F20 6.75 11.94 12.35; F21 6.34 10.04 13.30; C22 8.70 9.11 12.29; C23 9.84 8.50 11.79; C24 9.84 7.00 11.51; F25 10.09 6.78 10.21; F26 8.67 6.43 11.81; F27 10.80 6.39 12.22; O28 10.96 9.03 11.50; H29 7.84 8.48 12.48; O30 11.87 10.60 13.58; C31 12.29 11.53 14.34; C32 12.67 11.00 15.72; F33 11.61 10.44 16.31; F34 13.62 10.06 15.61; F35 13.13 11.96 16.53; C36 12.43 12.89 14.07; C37 12.10 13.49 12.85; C38 12.32 14.99 12.68; F39 12.83 15.56 13.77; F40 13.17 15.21 11.66; F41 11.17 15.60 12.39; O42 11.62 12.96 11.81; H43 12.83 13.52 14.85"}]}, "notes_on_the_results": {"doubts": ["In the surface with 3 hfac on its Ir atom the ligands come within 2.8 Å of their periodic images, so its energy is that of a crowded layer."]}, "run_times": ["r²SCAN+rVV10 relaxation in our DFT code, with the learned potential PET-MAD choosing the steps, 10 runs (76 to 118 atoms): 572 to 1,674 s each on 32 vCPUs (AMD EPYC, Intel Xeon, Intel Xeon 6975P-C).", "r²SCAN+rVV10 single point in our DFT code, with a search for lower electronic states, 10 runs (76 to 118 atoms): 816 to 2,045 s each on 32 vCPUs (AMD EPYC, AMD EPYC 9755, Intel Xeon).", "rev-vdW-DF2 single point in our DFT code, with a search for lower electronic states, 3 runs (76 to 118 atoms): 478 to 1,057 s each on 32 vCPUs (AMD EPYC, AMD EPYC 9755, Intel Xeon).", "RPBE single point in our DFT code, with a search for lower electronic states, 3 runs (76 to 118 atoms): 417 to 982 s each on 32 vCPUs (AMD EPYC, AMD EPYC 9755, Intel Xeon).", "search for low forms with the learned potential PET-MAD and D3(BJ), 4 runs (75 to 118 atoms): 1,836 to 3,513 s each on 16 vCPUs (AMD EPYC).", "anneals by molecular dynamics, and relaxations with a learned potential, and not DFT, 3 runs (75 to 118 atoms): 46 to 150 s each on one shared H100.", "search for a molecule's low forms with the learned potential OrbMol-v2, 3 runs (2 to 43 atoms): 16 to 730 s each on 8 vCPUs (AMD EPYC, Intel Xeon).", "r²SCAN+rVV10 relaxation of a molecule in our DFT code, with the learned potential OrbMol-v2 choosing the steps, 3 runs (2 to 43 atoms): 10 to 121 s each on 16 vCPUs (AMD EPYC).", "r²SCAN+rVV10 single point of a molecule in our DFT code, with a search for lower electronic states, 2 runs (15 to 43 atoms): 29 to 251 s each on 16 vCPUs (AMD EPYC).", "rev-vdW-DF2 single point of a molecule in our DFT code, with a search for lower electronic states, 2 runs (15 to 43 atoms): 20 to 80 s each on 16 vCPUs (AMD EPYC).", "RPBE single point of a molecule in our DFT code, with a search for lower electronic states, 2 runs (15 to 43 atoms): 13 to 135 s each on 16 vCPUs (AMD EPYC, Intel Xeon).", "r²SCAN+rVV10 single point of a molecule in our DFT code, with a search for lower electronic states (2 atoms): 37 s on 8 vCPUs (AMD EPYC).", "rev-vdW-DF2 single point of a molecule in our DFT code, with a search for lower electronic states (2 atoms): 16 s on 8 vCPUs (AMD EPYC).", "RPBE single point of a molecule in our DFT code, with a search for lower electronic states (2 atoms): 8 s on 8 vCPUs (AMD EPYC).", "r²SCAN+rVV10 relaxation in our DFT code, with the learned potential PET-MAD choosing the steps (75 atoms): 229 s on 16 vCPUs (AMD EPYC).", "r²SCAN+rVV10 single point in our DFT code, with a search for lower electronic states (75 atoms): 2,100 s on 16 vCPUs (AMD EPYC).", "rev-vdW-DF2 single point in our DFT code, with a search for lower electronic states (75 atoms): 923 s on 16 vCPUs (AMD EPYC).", "RPBE single point in our DFT code, with a search for lower electronic states (75 atoms): 680 s on 16 vCPUs (AMD EPYC).", "r²SCAN+rVV10 single point of the bulk crystal in our DFT code, with a search for lower electronic states (1 atoms): 9 s on 16 vCPUs (AMD EPYC).", "rev-vdW-DF2 single point of the bulk crystal in our DFT code, with a search for lower electronic states (1 atoms): 8 s on 16 vCPUs (AMD EPYC).", "RPBE single point of the bulk crystal in our DFT code, with a search for lower electronic states (1 atoms): 6 s on 16 vCPUs (AMD EPYC)."]}